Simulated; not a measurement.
{"formula": "In2S3", "space_group": "I4_1/amd", "property": "barrier to an ion's migration", "of": {"ion": "In", "charge": 3, "mechanism": "vacancy", "path": "the easiest"}, "method": {"name": "r²SCAN in a supercell, on paths from nudged elastic bands in the learned potential PET-MAD", "program": "The DFT code, with UPET 0.3.1 and ASE 3.30 for the paths", "known_error": "Ions with a charge of over 2, whose supercells err more, weren't tested against measurements, but plain r²SCAN missed 15 measured barriers of other vacancies by 0.12 eV on average."}, "notes": ["Within one search, any second potential only recalculates the energies, with no atom moved, and its figures aren't given here.", "The remaining notes are on the crystal's structure and ground state.", "The gap in r²SCAN is typically 20 to 30% too narrow, by our tests."], "structure": {"origin_choice": 2, "cell": {"a": 7.678, "c": 32.653}, "sites": [["In", "8c", 0, 0, 0], ["In", "8e", 0, 0.25, 0.2045], ["In", "16h", 0, 0.018, 0.6679], ["S", "16h", 0, 0.0066, 0.7493], ["S", "16h", 0, 0.0118, 0.0778], ["S", "16h", 0, 0.0217, 0.4129]], "relaxed_in": "r²SCAN", "starting_structure": "a measured one from the Crystallography Open Database"}, "values": {"barrier_eV": null}, "ground_state": {"method": "r²SCAN", "program": "dft", "energy_above_hull_meV_per_atom": 0, "magnetic_order": "none"}, "notes_on_the_results": {"notes": ["No barrier is given, since with the charge of In as a simple ion, the vacancy's supercell has a filled level that is no lower than the bottom of the crystal's conduction band, so the vacancy wouldn't keep that charge in r²SCAN.", "The search ran in the learned potential PET-MAD, in a supercell of 80 atoms that repeats every 10.9 Å, with the crystal's lattice held. The vacancy is made by removing In³⁺, against a uniform background charge. A real vacancy may take a lower charge than that.", "As the potential relaxes it in this supercell, without DFT, the vacancy is lowest at In3. It is 0.41 eV higher at In2; 0.82 eV higher when split, with one In between two empty sites, In1 and In1, that lie 3.84 Å apart (that In has 4 S at 2.44 to 2.47 Å); and 1.56 eV higher at In1. In r²SCAN, In2 is the lowest, and In3 is 3.22 eV higher.", "Energies are counted from the vacancy's lowest form, and the potential's values, in the same supercell, are in brackets. Those values and all of the potential's other figures below come from structures that the potential relaxed and DFT didn't. The potential's figures are counted from its own lowest form, which it puts 0.41 eV below the one that is lowest in r²SCAN. The vacancy's hop calculated in r²SCAN is one from In2 to In2, of 4.85 Å in the ac plane, with its saddle at 0.65 eV (1.06).", "For the lowest vacancy, DFT's energy is that of a structure which the potential relaxed and DFT didn't. The potential's own energies, on structures that it relaxed and DFT didn't, give 1.06 eV in this supercell. Taken as they stand, DFT's give a path along a, or along a like direction in a separate row at 0.65 eV. That figure fails a check, so it may be far off, and doesn't count as a value.", "The potential's own figures are also in doubt, since the vacancy's forms shift against each other by 0.79 eV between supercells of 80 and 320 atoms."]}, "run_times": {"this_property": ["The learned potential PET-MAD, relaxations and nudged elastic bands for a vacancy's hops, then single points of the smaller cell in PET-OMat (79 atoms, at least 5 paths, minima and saddles relaxed again with 319 atoms): 65 min on 16 vCPUs (AMD EPYC).", "The learned potential PET-MAD, finite-difference Hessian to precondition DFT's steps, 3 runs (79 atoms): 83 to 85 s each on 4 vCPUs (AMD EPYC), summing to 4.2 min.", "r²SCAN single point, 5 runs (79 atoms, 1 k-point, charged cell): 29 to 36 s each on 4 vCPUs (AMD EPYC), summing to 2.7 min.", "Together these used 18 vCPU-hours."]}}